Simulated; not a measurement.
{"subject": "a clean grain boundary", "material": "Ru (hcp)", "boundary": "(31-42) twin boundary", "method": "Plane-wave PAW DFT in our DFT code, at 0 K, without vibrations or spin–orbit coupling. The cell is a periodic bicrystal of 78 atoms, with two equivalent boundaries about 12 Å apart. r²SCAN relaxed its atoms (to 0.01 eV/Å, from a shaken start in place of the program's test for saddles) and its third vector, with the other two held at r²SCAN's bulk lattice. The boundary's energy is the bicrystal's excess over the perfect crystal, on the same k-points in the plane. The work of separation is the energy to part one boundary into two faces in the same repeat, so it has no plastic work and no larger reconstruction. The faces are as the cut leaves them, and may keep part of the boundary. r²SCAN relaxed the faces on a coarser mesh, and their energy is on the bicrystal's. The values in PBEsol and RPBE are single points on r²SCAN's structures, scaled evenly to each method's own bulk volume. The bicrystal's mesh has 76 k-points, a Gaussian smearing of 0.15 eV is extrapolated to none, and the smooth cutoff's middle is 450 eV in r²SCAN, 450 eV in PBEsol and 450 eV in RPBE. The search for lower electronic states was on for these energies.", "search": "Potentials only proposed the structures. 576 trials, many with annealing, varied the grains' slide and the boundary's number of atoms, in repeats of up to 2 coincidence cells. Most ran on the learned potential NEP89, and the learned potential PET-MAD ranked the best. The first two searches, which were independent, ended on the same energy. r²SCAN relaxed 4 candidates, and this is the lowest that ended soundly, or the simplest within 0.003 J/m² plus 0.7% of it. The cut is the weakest that the potential found among 70 flat and wavy ones, with the two weakest compared in r²SCAN.", "lab_check": "This sort missed its lab check, of clean boundaries in metals. The median of three of our higher-energy boundaries stood for a polycrystal. The energies were measured hot, and ours are at 0 K. Works of separation are unchecked.", "our_tests": "These are of samples from all our crystals. Of 62 boundaries searched again, about three times as long and from other seeds, 4 fell by 3 to 5% in energy and no other by over 1%. In 30, grains 1.7 times as thick changed the energy by 1.3% on average (at most 6.5%), and the excess volume by 0.03 Å (10% of its mean). Relaxing 13 again, with no symmetry and the program's own tolerances and test for saddles, left 12 within 0.5%, while one grain of the other transformed. On six, VASP's r²SCAN was within 3% of our DFT code's in the work of separation, and in the energy within 4%, or 0.003 J/m² for a twin of 0.02.", "geometry": {"relation": "The upper grain is the lower one turned by 180° about the boundary's normal.", "disorientation_deg": 44, "lower_grain's_directions": {"x": "[1-10-1]"}, "r²SCAN_lattice_constants_A": [2.704, 2.704, 4.262], "in_series": ["twins by 180° about the boundary's normal"]}, "boundary_energy_J_m2": {"r²SCAN": 2.059, "PBEsol": 2.206, "RPBE": 1.883}, "work_of_separation_J_m2": {"r²SCAN": 4.89, "PBEsol": 5.23, "RPBE": 4.07}, "agreement": "The methods agree on the sign of the boundary's energy, and span 16% of r²SCAN's value. The methods agree on the sign of the work of separation, and span 24% of r²SCAN's value.", "r²SCAN_form": {"about": "A bond joins atoms within 3.24 Å. An atom is disturbed if its nearest shells, of twelve or more atoms, lie, as a root mean square, over a tenth of the shortest bond from their places in either grain. A hole's radius is the distance from its middle to the nearest nucleus. Counts are for one boundary.", "excess_volume_A3_per_A2": 0.3, "repeat_in_coincidence_cells": 1, "repeat's_area_A2": 43.4, "the_boundary's_plane_is": "no mirror or glide plane", "disturbed_atoms_per_nm2": 39.1, "net_bonds_missing_per_nm2": 13.8, "bonds_cut_in_separation_per_nm2": 52.9, "shortest_distances_A": {"bicrystal": {"Ru–Ru": 2.36}, "bulk": {"Ru–Ru": 2.64}}, "roomiest_hole's_radius_A": {"bicrystal": 2.17, "bulk": 1.89}}, "r²SCAN_sites": {"about": "The 12 most disturbed of the boundary's unlike sites, and then the bulk's.", "columns": ["element", "height_over_the_boundary_A", "in_each_repeat", "bonds", "shortest_bond_A", "mean_bond_A", "voronoi_volume_A3", "bader_charge_e"], "rows": [["Ru", -0.25, 1, 11, 2.54, 2.69, 14.3, -0.05], ["Ru", 0.14, 1, 11, 2.39, 2.69, 13.8, -0.02], ["Ru", -0.91, 1, 10, 2.36, 2.6, 13.4, -0.02], ["Ru", 0.98, 1, 11, 2.59, 2.7, 14.7, 0.0], ["Ru", 1.24, 1, 11, 2.36, 2.71, 14.4, -0.01], ["Ru", 0.48, 1, 12, 2.48, 2.76, 14.5, -0.01], ["Ru", -0.69, 1, 12, 2.63, 2.8, 15.9, 0.0], ["Ru", -1.11, 1, 12, 2.54, 2.77, 15.1, 0.02], ["Ru", -1.59, 1, 11, 2.57, 2.64, 13.7, -0.02], ["Ru", 1.58, 1, 11, 2.58, 2.68, 14.6, 0.03], ["Ru", -1.96, 1, 12, 2.63, 2.76, 15.1, 0.01], ["Ru", -2.08, 1, 11, 2.39, 2.63, 13.2, -0.01], ["Ru", "bulk", null, 12, 2.64, 2.67, 13.5, 0.0]]}, "r²SCAN_other_forms": [{"repeat_in_coincidence_cells": 1, "boundary_energy_J_m2": 2.133, "excess_volume_A3_per_A2": 0.34}, {"repeat_in_coincidence_cells": 1, "boundary_energy_J_m2": 2.202, "excess_volume_A3_per_A2": 0.34}], "r²SCAN_structure": {"about": "The relaxed bicrystal, in Cartesian Å. One boundary lies at z = 12.42, and the other at about 0.", "cell": [[6.333, 0.0, 0.0], [-0.595, 6.86, 0.0], [0.0, 0.0, 24.833]], "atoms": ["Ru 0.31 0.00 0.14", "Ru 5.10 1.92 0.48", "Ru 5.71 4.41 0.98", "Ru 2.96 4.06 1.24", "Ru 3.93 6.50 1.58", "Ru 1.40 5.99 1.78", "Ru 2.82 1.60 2.23", "Ru 0.21 1.13 2.47", "Ru 1.04 3.60 2.86", "Ru 4.82 3.09 3.02", "Ru 5.66 5.54 3.42", "Ru 3.09 5.06 3.69", "Ru 4.52 0.68 4.05", "Ru 1.96 0.19 4.27", "Ru 2.80 2.65 4.70", "Ru 0.21 2.16 4.93", "Ru 1.07 4.62 5.32", "Ru 4.81 4.15 5.51", "Ru 5.67 6.61 5.93", "Ru 3.08 6.14 6.16", "Ru 4.53 1.75 6.58", "Ru 1.94 1.25 6.75", "Ru 2.80 3.71 7.17", "Ru 0.21 3.25 7.42", "Ru 1.07 5.73 7.85", "Ru 4.81 5.19 7.96", "Ru 6.26 0.82 8.37", "Ru 3.68 0.35 8.67", "Ru 4.54 2.82 9.14", "Ru 1.96 2.25 9.24", "Ru 2.80 4.79 9.61", "Ru 0.21 4.32 9.90", "Ru 4.79 6.24 10.33", "Ru 1.05 6.75 10.46", "Ru -0.06 1.89 10.83", "Ru 3.69 1.44 11.31", "Ru 2.01 3.40 11.51", "Ru 4.63 3.86 11.73", "Ru 2.92 5.92 12.17", "Ru 5.43 6.86 12.55", "Ru 0.63 4.94 12.89", "Ru 0.03 2.45 13.40", "Ru 2.77 2.80 13.66", "Ru 1.81 0.36 14.00", "Ru 4.34 0.87 14.20", "Ru 2.92 5.26 14.64", "Ru 5.53 5.73 14.89", "Ru 4.70 3.26 15.28", "Ru 0.91 3.77 15.44", "Ru 0.08 1.32 15.84", "Ru 2.65 1.80 16.11", "Ru 1.22 6.18 16.46", "Ru 3.78 6.67 16.69", "Ru 2.94 4.21 17.12", "Ru 5.53 4.70 17.34", "Ru 4.67 2.24 17.74", "Ru 0.92 2.71 17.93", "Ru 0.06 0.25 18.34", "Ru 2.66 0.72 18.58", "Ru 1.21 5.11 19.00", "Ru 3.80 5.61 19.17", "Ru 2.94 3.15 19.59", "Ru 5.53 3.61 19.84", "Ru 4.67 1.13 20.27", "Ru 0.92 1.67 20.38", "Ru -0.52 6.04 20.79", "Ru 2.06 6.51 21.08", "Ru 1.20 4.04 21.56", "Ru 3.78 4.61 21.65", "Ru 2.94 2.07 22.02", "Ru 5.53 2.54 22.32", "Ru 0.95 0.62 22.75", "Ru 4.68 0.11 22.88", "Ru 5.80 4.97 23.24", "Ru 2.05 5.42 23.73", "Ru 3.73 3.46 23.92", "Ru 1.11 3.00 24.14", "Ru 2.82 0.94 24.58"]}, "notes_on_the_results": {"doubts": ["In r²SCAN the cleaved cell is spin-polarised."]}, "run_times": ["search for the boundary's low forms, on the learned potential NEP89 (in LAMMPS) and the learned potential PET-MAD, 2 runs: 360 to 379 s each on 16 vCPUs (AMD EPYC).", "r²SCAN relaxation of the bulk, in our DFT code (2 atoms): 21 s on 16 vCPUs (AMD EPYC).", "r²SCAN relaxation of one form of the boundary, with single points of it and of the perfect crystal, in our DFT code, 3 runs (76 to 78 atoms): 421 to 487 s each on 16 vCPUs (AMD EPYC).", "r²SCAN relaxation of one form of the boundary, with single points of it and of the perfect crystal, in our DFT code (154 atoms): 707 s on 32 vCPUs (AMD EPYC).", "r²SCAN single points of the bicrystal and the perfect crystal, in our DFT code, 3 runs (40 to 78 atoms): 925 to 1,539 s each on 16 vCPUs (AMD EPYC).", "search for the weakest cut, on the learned potential PET-MAD (78 atoms): 57 s on 16 vCPUs (Intel Xeon).", "r²SCAN relaxation and single point of the cleaved cell, in our DFT code, 2 runs (78 atoms): 6,346 to 11,709 s each on 16 vCPUs (AMD EPYC).", "PBEsol relaxation of the bulk, in our DFT code (2 atoms): 17 s on 16 vCPUs (AMD EPYC).", "PBEsol single points of the bicrystal and the perfect crystal, in our DFT code (78 atoms): 592 s on 16 vCPUs (AMD EPYC).", "PBEsol single point of the cleaved cell, in our DFT code (78 atoms): 617 s on 16 vCPUs (AMD EPYC).", "RPBE relaxation of the bulk, in our DFT code (2 atoms): 17 s on 16 vCPUs (AMD EPYC).", "RPBE single points of the bicrystal and the perfect crystal, in our DFT code (78 atoms): 1,016 s on 16 vCPUs (AMD EPYC).", "RPBE single point of the cleaved cell, in our DFT code (78 atoms): 684 s on 16 vCPUs (AMD EPYC)."]}